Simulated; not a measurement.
{"formula": "Ba2Au6InSi", "space_group": "R-3m", "property": "orbital make-up of the electronic states", "method": {"name": "r²SCAN, with Löwdin's projections of the states", "program": "our DFT code", "known_error": "In our tests on 61 crystals, our DFT code and VASP agreed within 0.05 eV on a centre and 1 point on a share nine times in ten, but another choice of orbitals often changes a share by 10 to 60% of itself, and typically moves a centre by 0.1 eV, or by 0.3 for an early metal's d and 0.7 for a metal's p."}, "notes": ["Our DFT code projects the states on free atoms' orbitals, made orthogonal by Löwdin's method, and our own script averages over energy, so counts and shares are approximate.", "A shell's centre is the mean energy of the middle 80% of its filled states, over all its element's atoms, and its marks are the means around their 10% and 90% points. Its count includes its share of the bonds, so a formally empty shell has one too.", "Energies are from the Fermi level, and states are counted down to −12 eV, or −17 for Ba 5p, In 5s, In 5p and Si 3p. A shell may have gaps between its marks, so its centre is a mean and needn't be a level. Weight in a distant band can pull a mark far out, and the centre too.", "Densities of states are of both spins, and are converged to about 5%, except beside narrow peaks and in dips. Those at the Fermi level are averaged over about 0.1 eV, so beside a steep edge they take in its tail.", "The rest of the states lies in shells that aren't named, such as most elements' outer s, or in no orbital, as between the atoms. Most metals' empty p shells aren't projected on, so their neighbours' counts and shares take in part of that weight.", "The empty d shell of Ba is projected on for the shares, and not for the counts.", "The d shell of Ba is wide enough to take in part of the neighbours' states, so its weight at the Fermi level can be too high.", "These states are calculated without spin–orbit coupling, which would split Au 5d, Ba 5p and In 5p."], "structure": {"cell": {"a": 6.785, "c": 18.81}, "sites": [["Ba", "6c", 0, 0, 0.2835], ["Au", "18h", 0.1445, 0.8555, 0.1134], ["In", "3a", 0, 0, 0], ["Si", "3b", 0, 0, 0.5]], "relaxed_in": "r²SCAN", "starting_structure": "a calculated one from the Alexandria database"}, "values": {"filled_shells": {"Ba 5p": {"electrons_per_atom": 6.0, "centre_eV": -14.25, "lower_mark_eV": -14.4, "upper_mark_eV": -14.1}, "Au 5d": {"electrons_per_atom": 9.7, "centre_eV": -4.81, "lower_mark_eV": -6.2, "upper_mark_eV": -3.6}, "In 5s": {"electrons_per_atom": 1.4, "centre_eV": -6.47, "lower_mark_eV": -8.5, "upper_mark_eV": -1.6}, "In 5p": {"electrons_per_atom": 2.9, "centre_eV": -2.98, "lower_mark_eV": -6.7, "upper_mark_eV": -0.4}, "Si 3p": {"electrons_per_atom": 3.3, "centre_eV": -4.41, "lower_mark_eV": -7.6, "upper_mark_eV": -0.9}}, "states_at_the_fermi_level_per_eV_per_atom": 0.34, "mean_states_per_eV_per_atom_in_ranges_from_the_fermi_level": {"−1.5 to 0 eV": 0.31, "−0.3 to 0 eV": 0.35, "0 to 0.3 eV": 0.36, "0 to 1.5 eV": 0.45}, "shares_at_the_fermi_level_percent": {"Ba 5d": 29, "In 5p": 14, "Au 5d": 12, "Si 3p": 12, "In 5s": 2, "the rest": 32}, "states_at_the_fermi_level_per_eV_per_atom_of_its_element": {"Ba 5d": 0.48, "Au 5d": 0.068, "In 5s": 0.063, "In 5p": 0.48, "Si 3p": 0.39}}, "ground_state": {"method": "r²SCAN", "program": "our DFT code", "energy_above_hull_meV_per_atom": 58, "magnetic_order": "none"}, "notes_on_the_results": {"notes": ["Within 1.5 eV of the Fermi level the density of states, per eV and atom and averaged over about 0.1 eV, is highest (0.54) at +1.20 eV. Within 1.5 eV of the Fermi level it is lowest (0.13) at the lower end of that range."]}, "run_times": {"this_property": ["Our DFT code, r²SCAN single point with density of states, 2 runs (10 atoms, 7×7×7 k-mesh, 12×12×12 k-mesh for the density of states): 27 to 31 s each on 16 vCPUs (AMD EPYC).", "Of these, the runs added for the analysis of the shells (methods run: r²SCAN) used 7.2 vCPU-minutes.", "Of these, the runs added for the analysis of the Fermi level (methods run: r²SCAN) used 8.3 vCPU-minutes.", "A calculation may also rest on runs that weren't added for it."]}}